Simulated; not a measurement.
{"material": "amorphous SiO₂/largely crystalline HfO₂ with an oxide layer of 50% Mg and 50% Nb, at 10.9×10¹⁴ cations/cm²", "family": "thinner and thicker dipole layers between amorphous silica and largely crystalline hafnia", "design": {"dopant": "Mg", "codopant": "Nb", "share": 50, "cations": 12}, "added_cations_1e14_per_cm2": {"Mg": 5.44, "Nb": 5.44}, "method": "Learned potentials made this structure. NEP89 quenched the two films, and PET-MAD relaxed them, and then, with every mass set to 25 u, melted the middle of the stack at 5000 K, held it at 3200 K for 4.5 ps, cooled it to 1400 K in 9 ps and then to 100 K, and relaxed it. r²SCAN at 500 eV (PAW, Γ point, dipole correction) then relaxed it for up to 12 steps, towards 0.12 eV/Å. Atoms tagged 0 stayed where the potentials put them, and those tagged 2 moved as one body. The undoped stacks' and crystalline oxides' values were calculated beforehand in the DFT code, with the same PAW files. A threshold shift is the vacuum step of a blank, which is the same stack with a layer of HfO₂, less this stack's. The blank's layer has as many cations as this one. What HSE06 adds to the blank is taken from a blank with eight. No cell was tested for whether bonds still join the silica to the hafnia.", "check_against_measurements": "At this dose the method failed its check. With La, Al and Y, mean shifts from the blank were 0.37 V off, where predicting no shift gives 0.29, though the three came out in the measured order. From the stack with no layer, which wasn't the check's zero, they were 0.20 V off. The measured values were interpolated or scaled from other doses, and the other elements and quantities are unchecked at this one. Measured with Mg alone, in other stacks: −0.2 V (Ritzenthaler et al., ICICDT 2015) and −0.5 V (Sato et al., VLSI Symposium 2008), both at unknown doses. No measured shift was compared for Nb.", "limits": "There is no silicon channel, gate metal or fixed charge, and the layer was put at the interface by hand. The potentials have no explicit long-range electrostatics. PET-MAD's energies favour large dipoles more than r²SCAN's do, so it probably exaggerates differences between layers. The slab's free faces can set its gap. The melt's height is fixed by an assumed volume for each oxide, which the added thickness mostly repeats.", "note": "This is one small glass. Its step scatters from glass to glass by 0.6 to 1.2 V, depending on the layer, so only the mean of many is a prediction. A state's shares are as the DFT code divides it among the atoms, and another division would give other shares.", "zero_of_the_shifts": "The blank only adds HfO₂ to HfO₂, which should shift nothing, yet its vacuum step lies 0.41 ± 0.05 V from that of the stack with no layer, for an unknown cause. So the zero of these shifts is unsure by about that much, and those from the blank were mostly more negative than the measured ones. This layer's mean shift is negative from the blank and positive from the stack with no layer, so the calculation doesn't show which way it moves a threshold.", "threshold_shift_of_all_cells_V": {"mean": -0.16, "standard_error": 0.075, "cells": 128, "mean_from_the_stack_with_no_layer": 0.25}, "r2SCAN": {"vacuum_step_hafnia_less_silica_eV": -0.615, "slab_gap_eV": 2.998, "highest_filled_state_shares": {"O": 0.96, "Si": 0.0, "Hf": 0.0, "Mg": 0.01, "Nb": 0.03}, "lowest_empty_state_shares": {"O": 0.33, "Si": 0.02, "Hf": 0.01, "Mg": 0.01, "Nb": 0.63}, "threshold_shift_V": -1.195, "largest_force_left_eV_per_angstrom": 0.104, "dopants": {"Mg": {"effective_coordination_number": 4.39, "oxygen_bond_angstrom": 2.048, "share_of_its_oxygens_on_Si": 0.48, "share_of_its_oxygens_on_Hf": 0.3}, "Nb": {"effective_coordination_number": 4.22, "oxygen_bond_angstrom": 1.897, "share_of_its_oxygens_on_Si": 0.46, "share_of_its_oxygens_on_Hf": 0.23}}, "Si_O_Si_bridges": 40, "oxygens_on_one_Si": 16, "O_O_bonds": 0}, "structure_from_the_learned_potentials": {"cell_angstrom": [10.5, 10.5, 30.0], "elements": "O Si Si Si O O O Si O O O Si Si O Si O Si Si Si O Si O O Si O O O Si Si O O O O O Si O O Si O O Si O O O O Si O O Si O O O O Si O Si O O O Si Si O O Si O O O O O O O O Hf O O Hf O O O O Hf O O Hf Hf O Hf O O O Hf O Hf O O O O O Hf O Hf O O O Hf O O Hf O O Hf Hf O O Hf O O O O Hf Hf O O O O Hf O Hf O O Hf O O O Hf O O O Hf O Hf O O Hf O O Mg Nb O O O Nb O O O O O Mg O O O O O Mg Nb O O Nb Nb Mg Mg O Nb Mg O O O", "tags": "111000111110010001101110010110011100010110000011001010110000011100100001212122111212211222111112212121112212111121222211221111222212112222221121111111111111111111111111111111111", "positions_angstrom": [[1.659, 2.397, 14.778], [4.832, 5.492, 10.553], [6.323, 7.437, 9.092], [1.159, 3.825, 5.892], [6.919, 7.622, 5.907], [6.469, 1.469, 6.129], [10.205, 3.96, 9.763], [9.426, 2.659, 10.342], [1.742, 4.728, 11.749], [7.405, 0.712, 11.364], [2.954, 6.727, 13.537], [8.874, 3.632, 6.217], [10.361, 4.846, 8.392], [4.293, 2.083, 15.195], [3.841, 4.795, 5.696], [1.033, 4.197, 7.478], [7.846, 0.888, 6.806], [7.195, 1.266, 9.796], [4.727, 10.04, 9.742], [4.77, 3.497, 5.296], [5.41, 4.436, 13.504], [9.886, 1.175, 9.778], [0.691, 7.38, 11.422], [8.081, 8.376, 6.791], [1.217, 0.791, 8.128], [6.72, 5.248, 14.048], [1.856, 8.238, 7.309], [5.785, 9.405, 15.085], [0.481, 0.048, 9.351], [8.982, 2.022, 6.51], [10.392, 9.069, 8.761], [4.96, 5.02, 12.09], [5.634, 8.731, 9.796], [1.73, 3.554, 19.437], [2.26, 1.358, 7.026], [3.602, 4.779, 7.295], [3.718, 9.927, 8.519], [8.685, 0.992, 12.497], [2.317, 4.683, 5.103], [7.842, 2.755, 9.864], [2.894, 1.387, 14.58], [7.567, 8.204, 8.351], [1.594, 2.268, 5.877], [10.159, 4.002, 5.266], [4.715, 6.122, 5.374], [6.066, 3.047, 6.18], [3.65, 6.592, 10.446], [5.567, 0.97, 9.757], [0.318, 7.854, 7.785], [0.245, 6.421, 8.558], [1.504, 10.49, 10.635], [8.157, 9.908, 6.25], [3.041, 1.165, 12.901], [4.162, 3.597, 8.237], [9.393, 2.393, 11.945], [2.809, 5.672, 14.77], [7.372, 3.883, 5.655], [3.384, 2.216, 7.838], [7.768, 0.681, 8.392], [3.17, 9.232, 7.143], [5.41, 7.195, 6.384], [4.354, 4.138, 9.745], [6.271, 6.239, 10.2], [2.503, 10.393, 11.921], [5.585, 6.609, 7.899], [2.811, 0.039, 6.249], [4.002, 10.208, 11.193], [9.612, 7.793, 6.664], [8.996, 4.578, 7.54], [4.389, 8.449, 6.452], [5.712, 3.369, 7.751], [6.625, 2.967, 16.23], [4.193, 0.013, 24.468], [1.769, 8.806, 21.154], [5.665, 0.014, 23.083], [3.137, 10.472, 20.768], [2.9, 8.77, 24.84], [8.185, 7.012, 22.889], [7.007, 1.815, 21.181], [7.066, 8.775, 21.28], [0.537, 1.762, 19.469], [8.188, 3.513, 22.89], [1.919, 0.001, 19.113], [4.193, 3.513, 24.471], [6.777, 5.266, 23.375], [5.458, 10.436, 13.836], [0.529, 5.28, 19.487], [5.66, 7.014, 23.081], [0.094, 1.763, 24.891], [0.093, 8.764, 24.894], [5.672, 1.644, 19.477], [7.032, 5.21, 21.15], [8.384, 3.475, 20.721], [2.882, 3.948, 16.828], [1.812, 5.301, 21.252], [2.94, 0.014, 22.883], [5.341, 8.762, 24.896], [0.704, 7.854, 14.694], [9.445, 3.513, 24.471], [7.022, 7.082, 19.304], [1.526, 5.268, 23.369], [9.559, 1.799, 20.972], [9.8, 6.989, 19.208], [9.674, 3.422, 18.999], [1.53, 1.765, 23.368], [0.409, 7.016, 23.078], [6.426, 0.083, 16.064], [6.78, 1.763, 23.376], [1.776, 1.677, 21.184], [9.558, 5.181, 20.935], [5.794, 8.788, 19.737], [8.465, 6.984, 20.749], [5.665, 3.514, 23.084], [4.593, 8.545, 15.731], [1.529, 8.766, 23.367], [0.414, 0.015, 23.078], [0.091, 5.265, 24.894], [5.338, 5.265, 24.897], [9.545, 8.755, 20.956], [3.165, 3.58, 20.777], [9.443, 7.014, 24.471], [8.191, 0.007, 22.891], [4.333, 5.358, 20.908], [7.02, 0.01, 19.31], [4.278, 1.779, 20.894], [8.481, 0.036, 20.747], [2.938, 3.516, 22.887], [9.448, 0.011, 24.47], [8.151, 5.266, 24.845], [8.154, 1.766, 24.846], [0.478, 8.727, 19.44], [2.898, 5.27, 24.84], [9.562, 3.299, 16.032], [9.885, 0.022, 19.198], [6.778, 8.764, 23.374], [2.933, 7.023, 22.885], [0.412, 3.516, 23.079], [2.901, 1.766, 24.84], [4.19, 7.016, 24.469], [5.341, 1.763, 24.897], [3.143, 7.042, 20.767], [4.334, 8.724, 21.142], [8.151, 8.763, 24.847], [5.774, 5.37, 19.469], [4.212, 4.745, 14.647], [7.874, 1.403, 13.89], [8.291, 3.45, 17.483], [4.578, 3.534, 16.996], [2.058, 9.261, 12.908], [8.911, 7.172, 13.069], [1.161, 1.966, 17.43], [0.509, 6.912, 16.261], [4.536, 3.67, 19.111], [2.729, 6.701, 16.072], [4.534, 7.214, 19.038], [9.59, 10.237, 12.67], [1.808, 6.966, 19.304], [2.662, 8.645, 14.714], [9.09, 6.502, 15.863], [7.05, 3.487, 19.066], [6.942, 8.314, 14.725], [4.54, 10.336, 19.238], [5.407, 5.293, 17.342], [5.215, 1.068, 12.237], [6.345, 1.648, 14.954], [2.687, 0.057, 15.476], [0.581, 5.198, 17.367], [0.844, 3.419, 16.201], [7.916, 6.733, 14.421], [0.025, 8.558, 12.867], [4.355, 7.036, 17.07], [1.34, 5.009, 14.893], [2.162, 6.403, 11.733], [2.809, 0.64, 17.424], [0.629, 8.354, 17.354], [5.719, 2.835, 13.276], [4.568, 1.744, 17.688]]}, "structure_after_r2SCAN": {"cell_angstrom": [10.5, 10.5, 30.0], "elements": "O Si Si Si O O O Si O O O Si Si O Si O Si Si Si O Si O O Si O O O Si Si O O O O O Si O O Si O O Si O O O O Si O O Si O O O O Si O Si O O O Si Si O O Si O O O O O O O O Hf O O Hf O O O O Hf O O Hf Hf O Hf O O O Hf O Hf O O O O O Hf O Hf O O O Hf O O Hf O O Hf Hf O O Hf O O O O Hf Hf O O O O Hf O Hf O O Hf O O O Hf O O O Hf O Hf O O Hf O O Mg Nb O O O Nb O O O O O Mg O O O O O Mg Nb O O Nb Nb Mg Mg O Nb Mg O O O", "tags": "111000111110010001101110010110011100010110000011001010110000011100100001212122111212211222111112212121112212111121222211221111222212112222221121111111111111111111111111111111111", "positions_angstrom": [[1.5, 2.223, 14.631], [4.833, 5.482, 10.53], [6.339, 7.414, 9.092], [1.159, 3.825, 5.892], [6.919, 7.622, 5.907], [6.469, 1.469, 6.129], [10.168, 3.951, 9.756], [9.407, 2.647, 10.354], [1.797, 4.674, 11.515], [7.467, 0.595, 11.31], [2.875, 6.575, 13.46], [8.874, 3.632, 6.217], [10.361, 4.846, 8.392], [4.163, 1.938, 15.044], [3.841, 4.795, 5.696], [1.033, 4.197, 7.478], [7.846, 0.888, 6.806], [7.2, 1.228, 9.809], [4.731, 9.996, 9.735], [4.77, 3.497, 5.296], [5.339, 4.31, 13.435], [9.884, 1.187, 9.75], [0.632, 7.272, 11.288], [8.081, 8.376, 6.791], [1.217, 0.791, 8.128], [6.661, 5.077, 13.997], [1.856, 8.238, 7.309], [5.665, 9.253, 14.938], [0.457, 0.045, 9.328], [8.982, 2.022, 6.51], [10.392, 9.069, 8.761], [4.925, 4.994, 12.056], [5.652, 8.705, 9.792], [1.517, 3.377, 19.263], [2.26, 1.358, 7.026], [3.602, 4.779, 7.295], [3.718, 9.927, 8.519], [8.688, 0.904, 12.469], [2.317, 4.683, 5.103], [7.812, 2.729, 9.901], [2.76, 1.244, 14.476], [7.567, 8.204, 8.351], [1.594, 2.268, 5.877], [10.159, 4.002, 5.266], [4.715, 6.122, 5.374], [6.066, 3.047, 6.18], [3.678, 6.604, 10.396], [5.56, 0.934, 9.801], [0.318, 7.854, 7.785], [0.245, 6.421, 8.558], [1.462, 10.422, 10.597], [8.157, 9.908, 6.25], [2.931, 1.031, 12.814], [4.162, 3.597, 8.237], [9.38, 2.329, 11.95], [2.69, 5.49, 14.659], [7.372, 3.883, 5.655], [3.384, 2.216, 7.838], [7.768, 0.681, 8.392], [3.17, 9.232, 7.143], [5.41, 7.195, 6.384], [4.354, 4.12, 9.741], [6.292, 6.207, 10.19], [2.453, 10.249, 11.857], [5.585, 6.609, 7.899], [2.811, 0.039, 6.249], [3.958, 10.109, 11.149], [9.612, 7.793, 6.664], [8.996, 4.578, 7.54], [4.389, 8.449, 6.452], [5.712, 3.369, 7.751], [6.469, 2.812, 16.095], [3.963, -0.163, 24.285], [1.545, 8.63, 20.969], [5.435, -0.162, 22.9], [2.913, 10.301, 20.597], [2.67, 8.595, 24.658], [7.955, 6.836, 22.706], [6.783, 1.64, 21.002], [6.846, 8.596, 21.094], [0.313, 1.588, 19.299], [7.958, 3.337, 22.707], [1.692, -0.163, 18.945], [3.963, 3.338, 24.288], [6.547, 5.09, 23.192], [5.349, 10.303, 13.703], [0.31, 5.105, 19.326], [5.43, 6.839, 22.898], [-0.136, 1.587, 24.708], [-0.137, 8.589, 24.711], [5.46, 1.457, 19.322], [6.808, 5.032, 20.973], [8.163, 3.304, 20.548], [2.699, 3.769, 16.651], [1.585, 5.132, 21.062], [2.71, -0.161, 22.7], [5.111, 8.586, 24.713], [0.605, 7.681, 14.56], [9.215, 3.337, 24.288], [6.802, 6.899, 19.124], [1.296, 5.092, 23.186], [9.337, 1.63, 20.79], [9.58, 6.813, 19.025], [9.459, 3.264, 18.826], [1.3, 1.59, 23.185], [0.179, 6.841, 22.895], [6.304, -0.091, 15.937], [6.55, 1.588, 23.193], [1.548, 1.499, 21.002], [9.336, 5.008, 20.764], [5.563, 8.608, 19.57], [8.24, 6.81, 20.566], [5.435, 3.339, 22.901], [4.47, 8.39, 15.582], [1.299, 8.59, 23.184], [0.184, -0.16, 22.895], [-0.139, 5.089, 24.711], [5.108, 5.089, 24.714], [9.323, 8.578, 20.778], [2.946, 3.405, 20.602], [9.213, 6.838, 24.288], [7.961, -0.168, 22.708], [4.106, 5.185, 20.745], [6.798, -0.171, 19.138], [4.052, 1.602, 20.718], [8.257, -0.139, 20.568], [2.708, 3.34, 22.704], [9.218, -0.164, 24.287], [7.921, 5.09, 24.662], [7.924, 1.59, 24.663], [0.254, 8.559, 19.279], [2.668, 5.094, 24.657], [9.376, 3.173, 15.866], [9.656, -0.15, 19.027], [6.548, 8.588, 23.191], [2.703, 6.848, 22.702], [0.182, 3.34, 22.896], [2.671, 1.591, 24.657], [3.96, 6.84, 24.286], [5.111, 1.588, 24.714], [2.919, 6.866, 20.586], [4.113, 8.549, 20.969], [7.921, 8.588, 24.664], [5.551, 5.185, 19.318], [4.117, 4.585, 14.557], [7.808, 1.27, 13.831], [8.096, 3.308, 17.316], [4.394, 3.364, 16.839], [2.048, 9.05, 12.778], [8.815, 7.037, 12.912], [0.96, 1.803, 17.256], [0.389, 6.765, 16.143], [4.319, 3.496, 18.951], [2.594, 6.518, 15.963], [4.314, 7.027, 18.876], [9.625, 10.165, 12.634], [1.586, 6.79, 19.119], [2.562, 8.467, 14.608], [8.97, 6.387, 15.715], [6.832, 3.308, 18.893], [6.817, 8.169, 14.552], [4.313, 10.164, 19.066], [5.234, 5.111, 17.191], [5.069, 1.02, 12.163], [6.234, 1.48, 14.844], [2.558, -0.102, 15.347], [0.409, 5.03, 17.185], [0.662, 3.256, 16.036], [7.821, 6.604, 14.272], [-0.063, 8.404, 12.761], [4.245, 6.856, 16.905], [1.224, 4.829, 14.722], [2.139, 6.36, 11.63], [2.611, 0.47, 17.285], [0.454, 8.236, 17.191], [5.63, 2.713, 13.16], [4.372, 1.574, 17.519]]}, "run_times": ["melt and quench of 2 cells with the learned potential PET-MAD, 64 runs (177 atoms): 2,523 to 6,088 s each on 4 vCPUs (AMD EPYC, Intel Xeon).", "r²SCAN relaxation, 128 runs (177 atoms): 108 to 919 s each on 16 vCPUs (AMD EPYC, Intel Xeon).", "HSE06 single point, 4 runs (177 atoms): 481 to 632 s each on 16 vCPUs (AMD EPYC)."]}